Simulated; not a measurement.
{"formula": "Sr2NiAuSn4", "space_group": "Amm2", "property": "electric field gradients and quadrupole couplings", "method": {"name": "r²SCAN", "program": "our DFT code", "known_error": "These runs use's own PAW data, which differ from the ground state's."}, "notes": ["The gradients are for atoms at rest. Vzz is the tensor's principal value of largest size. A coupling is the size of eQVzz/h, for the isotope's tabulated quadrupole moment Q (Stone, IAEA, INDC(NDS)-0833, 2021). A site's number counts its element's sites in the structure's order.", "Spin–orbit coupling is left out, which can move the gradients at and beside Au and Sn. In our tests it moved some heavy elements' by next to nothing, and Bi's in Bi₂Se₃ by over half."], "caution": "Some of these results are doubtful; see the notes after them.", "values": {"sites": {"Sr1": {"Vzz_1e21_V_per_m2": 2.73, "asymmetry": 0.47, "isotope": "87Sr", "quadrupole_coupling_size_MHz": 20.1, "highest_NQR_line_MHz": 3.29}, "Sr2": {"Vzz_1e21_V_per_m2": 2.19, "asymmetry": 0.64, "isotope": "87Sr", "quadrupole_coupling_size_MHz": 16.2, "highest_NQR_line_MHz": 2.6}, "Ni": {"Vzz_1e21_V_per_m2": -2.39, "asymmetry": 0.92, "isotope": "61Ni", "quadrupole_coupling_size_MHz": 9.37, "highest_NQR_line_MHz": 5.3}, "Au": {"Vzz_1e21_V_per_m2": -6.4, "asymmetry": 0.4, "Vzz_axis": "along c (towards a neighbouring Sn)", "isotope": "197Au", "quadrupole_coupling_size_MHz": 84.6, "highest_NQR_line_MHz": 43.5}, "Sn1": {"Vzz_1e21_V_per_m2": 15.8, "asymmetry": 0.73}, "Sn2": {"Vzz_1e21_V_per_m2": 8.01, "asymmetry": 0.49}, "Sn3": {"Vzz_1e21_V_per_m2": 6.56, "asymmetry": 0.26}, "Sn4": {"Vzz_1e21_V_per_m2": 18.9, "asymmetry": 0.36}}}, "structure": {"cell": {"a": 4.563, "b": 4.648, "c": 19.539}, "sites": [["Sr", "2a", 0, 0, 0], ["Sr", "2b", 0.5, 0, 0.2177], ["Ni", "2a", 0, 0, 0.791], ["Au", "2b", 0.5, 0, 0.438], ["Sn", "2a", 0, 0, 0.3531], ["Sn", "2a", 0, 0, 0.6614], ["Sn", "2b", 0.5, 0, 0.575], ["Sn", "2b", 0.5, 0, 0.8531]], "relaxed_in": "r²SCAN", "starting_structure": "a calculated one from the Open Quantum Materials Database"}, "ground_state": {"method": "r²SCAN", "program": "our DFT code", "energy_above_hull_meV_per_atom": 15, "magnetic_order": "none"}, "notes_on_the_results": {"notes": ["By Löwdin's projections in our DFT code, Au's d orbitals hold 9.62 electrons, and dxy + dx²−y² − (dxz + dyz)/2 − dz² is 0.00, with z along the axis of Vzz. These counts move charge from anions to cations, so they compare only between sites with like neighbours, and to about 0.03 electron. A positive imbalance makes Vzz more positive, but uneven p orbitals, which aren't counted, often outweigh it.", "The gradient at Au is less sure than the known error says. Those of linear gold(I) were 11 to 38% too small, and those of square-planar gold(III) up to 1.9 mm/s off, most of all where the measured one is near zero.", "The gradient at Ni is less sure than the known error says. In our repeats of gradients over 0.3 × 10²¹ V/m² that passed our other checks, our DFT code's and VASP's sizes differed by over a quarter at 17 of 48 sites of Ni, against 4% of the sites of most other elements.", "At Sr1, Sr2, Ni, Sn1, Sn2, Sn3 and Sn4, a coarser mesh of k-points may change the gradient by up to a quarter, or by 0.04 × 10²¹ V/m² where it is small.", "Where the asymmetry is near 1, Vzz's sign and axis say little."]}, "run_times": {"this_property": ["Our DFT code, r²SCAN single point with electric field gradients (8 atoms, 1,872 k-points): 6.0 min on 4 vCPUs (Intel Xeon).", "Our DFT code, r²SCAN single point with electric field gradients on a coarser k-mesh as a check (8 atoms, 896 k-points): 2.7 min on 4 vCPUs (Intel Xeon).", "Our DFT code, r²SCAN single point (8 atoms, 448 k-points): 58 s on 4 vCPUs (AMD EPYC).", "Together these used 38 vCPU-minutes."]}}